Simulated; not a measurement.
{"formula": "K2LiCoCl6", "space_group": "P-3m1", "property": "band gap", "method": {"name": "HSE06, without phonons or spin–orbit coupling, but for the values that name the coupling", "program": "dft", "known_error": "In our tests on eight compounds of Cr, Fe, Co or Ni without moments, HSE06's gap was always wider than the measured one, by 0.5 to 2.3 eV, about as much as it lay above plain r²SCAN's."}, "notes": ["If this gap lies between the filled and the empty d levels of Co, HSE06 may overstate it, since in pyrite it sets such levels over 1 eV farther apart than GW does (Zhang and Jiang, 2021, Front. Chem. 9, 747972)."], "structure": {"cell": {"a": 6.694, "c": 5.875}, "sites": [["K", "2d", "1/3", "2/3", 0.2834], ["Li", "1a", 0, 0, 0], ["Co", "1b", 0, 0, 0.5], ["Cl", "6i", 0.1592, 0.8408, 0.7242]], "relaxed_in": "r²SCAN+U+rVV10 (U = 2.3 eV on Co)", "starting_structure": "a calculated one, made by putting other elements into a structure from the Materials Project or the Crystallography Open Database and relaxing it with the learned potential PET-OMat"}, "values": {"band_gap_eV": 3.27, "gap_type": "indirect", "valence_top_at": "Γ", "conduction_bottom_at": "L", "least_direct_gap_eV": 3.52, "least_direct_gap_at": "L", "band_gap_with_spin_orbit_eV": 3.26}, "ground_state": {"method": "r²SCAN+U+rVV10", "program": "dft", "energy_above_hull_meV_per_atom": 38, "band_gap_eV": 2.17, "magnetic_order": "none"}, "notes_on_the_results": {"notes": ["The gap with spin–orbit coupling is HSE06's, less the 0.01 eV that the coupling takes from the gap in r²SCAN on this structure."]}, "run_times": {"this_property": ["HSE06 single point (10 atoms, 48 k-points): 13 s on 16 vCPUs (Intel Xeon).", "r²SCAN single point, 2 runs (10 atoms): 9 s (48 k-points) and 15 s (180 k-points) on 4 vCPUs (Intel Xeon).", "r²SCAN single point with band energies, 3 runs (10 atoms, 48 k-points): from 14 s (bands at 15 k-points) to 21 s (bands at 53 k-points) on 4 vCPUs (Intel Xeon), summing to 50 s.", "r²SCAN+SOC single point with band energies (10 atoms, 48 k-points, with a search for the band edges over many further k-points): 9 s on 16 vCPUs (Intel Xeon).", "Together these used 11 vCPU-minutes.", "Of these, the runs added for a hybrid functional (methods run: HSE06) used 3.5 vCPU-minutes.", "Of these, the runs added for a study of the band edges with spin–orbit coupling (methods run: r²SCAN, r²SCAN+SOC) used 7.3 vCPU-minutes.", "A calculation may also rest on runs that weren't added for it."]}}